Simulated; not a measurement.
{"formula": "Y2PtAl6Si4", "space_group": "R-3m", "property": "Bader charges", "method": {"name": "r²SCAN, with Bader's analysis of the density", "program": "our DFT code", "known_error": "In our tests on over 100 crystals, our DFT code's and VASP's mean charges of an element differed by 0.01 e in the median, and by about 0.3 e at most, in perchlorates, where our DFT code's match a calculation with all the electrons."}, "notes": ["Sites are numbered by element in the order of the structure's list, and are given only where an element's atoms differ by 0.05 e or more.", "A Bader charge is not an oxidation state: in a salt it's usually smaller, and in an alloy it also counts how the atoms share the space.", "Our own script averages the atoms' charges, and gives any maximum of the density on a bond between two like atoms of a non-metal or metalloid to those atoms.", "Electrons between the atoms, as in an electride, count as an atom's unless the density has a maximum there.", "The values leave out spin–orbit coupling."], "values": {"mean_charges_e": {"Y": 1.66, "Pt": -4.44, "Al": 1.9, "Si": -2.57}, "charges_of_unlike_sites_e": {"Al1": 1.86, "Al2": 1.84, "Al3": 2.0, "Si1": -2.62, "Si2": -2.52}, "mean_basin_volumes_Å3": {"Y": 16.3, "Pt": 39.1, "Al": 7.6, "Si": 33.9}}, "structure": {"cell": {"a": 4.149, "c": 50.914}, "sites": [["Y", "6c", 0, 0, 0.4336], ["Pt", "3a", 0, 0, 0], ["Al", "6c", 0, 0, 0.0495], ["Al", "6c", 0, 0, 0.1848], ["Al", "6c", 0, 0, 0.3183], ["Si", "6c", 0, 0, 0.1352], ["Si", "6c", 0, 0, 0.2664]], "relaxed_in": "r²SCAN", "starting_structure": "a calculated one, made by putting other elements into a structure from the Materials Project or the Crystallography Open Database and relaxing it with the learned potential PET-OMat"}, "ground_state": {"method": "r²SCAN", "program": "our DFT code", "energy_above_hull_meV_per_atom": 0, "magnetic_order": "none"}, "run_times": {"this_property": ["Our DFT code, r²SCAN single point with Bader charges (13 atoms, 361 k-points): 35 s on 4 vCPUs (AMD EPYC)."]}}